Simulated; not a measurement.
{"title": "HF turning OH into H₂O, on hydroxylated wurtzite ZnO(10-10), with 3.0 terminal OH, 3.0 bridging OH and 3.0 H₂O per nm²", "sort": "an anion's removal by an acid", "process": "chemical etching, by neutral molecules or atoms in a vacuum, with no ions, light or solvent", "equation": "*Zn + *OH + HF(g) → *Zn–F + H₂O(g)", "notation": "A star marks an atom that is bound to the rest of the solid, a dot a dangling bond, and (g) one molecule or atom in the gas.", "surface": "hydroxylated wurtzite ZnO(10-10), with 3.0 terminal OH, 3.0 bridging OH and 3.0 H₂O per nm².", "molecules": ["HF, hydrogen fluoride"], "series": [{"series": "A molecule parts over two of the surface's atoms (the proton's relay: none; the surface: hydroxylated wurtzite ZnO(10-10), with 3.0 terminal OH, 3.0 bridging OH and 3.0 H₂O per nm²; the atoms to which its halves are drawn: Zn and OH)", "what_changes": "the etchant", "here": "HF"}, {"series": "A molecule parts over two of the surface's atoms (the etchant: HF; the surface: hydroxylated wurtzite ZnO(10-10), with 3.0 terminal OH, 3.0 bridging OH and 3.0 H₂O per nm²; the atoms to which its halves are drawn: Zn and OH)", "what_changes": "the proton's relay", "here": "none"}, {"series": "A molecule parts over two of the surface's atoms (the etchant: HF; the proton's relay: none; the atoms to which its halves are drawn: a cation and OH)", "what_changes": "the surface and its site", "here": "hydroxylated wurtzite ZnO(10-10), with 3.0 terminal OH, 3.0 bridging OH and 3.0 H₂O per nm²; Zn and OH"}], "method": {"slab": "The slab was cut from the bulk crystal, with 4 bilayers, of which the lowest 2 are held. Water was partly split on it, at places that were sought with the learned potential PET-MAD and ranked in r²SCAN+rVV10. Its back has the same ending, which is held too. For this record DFT relaxed all but the 88 held atoms of the slab's 176 (Zn₆₄H₃₂O₈₀), in a periodic cell of 12.90 by 10.39 Å at 90° (1.34 nm²) that is 27.5 Å high. The cell's sides and the held atoms' places were set beforehand, with our DFT code, another plane-wave PAW code.", "dft": "Plane-wave PAW DFT in VASP 6.6.1, with a cutoff of 500 eV, the Γ point alone, Gaussian smearing of 0.01 eV and a dipole correction. Each gas is one molecule in a box, at the same cutoff. The PAW datasets are VASP's F_GW_new, H_GW, O_GW_new and Zn_GW, whose projectors are applied in real space on slabs. Structures were converged on r²SCAN+rVV10's own forces, to 0.03 eV/Å unless a doubt says otherwise, by our optimiser, in which a learned potential only chooses the next point. Each energy is then a single point from a fresh start, with its total moment held at a whole number. Where a closed shell on a slab had orbitals that polarise easily, or a narrow gap, a start with opposed moments was tried too, and a triplet if that won, if the gap was narrow or, in r²SCAN+rVV10, if one atom had filled and empty levels close together. A molecule with a small gap was tried at other total moments. Other methods began from r²SCAN+rVV10's moments, and on a slab kept an open shell's total. The lowest state is given, and that search can miss a lower one. The values in HSE06-D3(BJ), rev-vdW-DF2 and RPBE are such single points on r²SCAN+rVV10's structures, and not those methods' own minima or saddles. RPBE has no dispersion term, so can put a state that dispersion binds, as it does a large adsorbed molecule, far too high. Short launches in RPBE start each run, seed its spins, and print the charges of r²SCAN+rVV10's orbitals, which they then hold still. Their energies and forces, of which VASP can warn, aren't used. HSE06's exact exchange is on VASP's coarser grid (PRECFOCK = Fast), which by an estimate puts about 1% of such cases off by 0.02 to 0.05 eV, or over 10% of a small value.", "search": "Paths were searched with the potential PET-MAD (PET-MAD-S 1.6, learned from r²SCAN without spin), with D3(BJ) added. From 5 choices of reacting atoms it relaxed 156 poses with the bonds half made, tried to climb from 8 of them to saddles, and drove the bonds from 16 other starts, and found 16 paths, repeats included. The choices were of these sorts: over two bonded atoms; over two atoms that aren't bonded. 3 of the lowest paths were then tried in DFT. The record gives one that runs downhill from the gas if there is one, and otherwise the lowest, preferring those without side reactions. Each saddle has a negative curvature in DFT, and was followed down on both sides. A lower path, or another reaction altogether, may exist. Any barrier between the gas and the path's start wasn't searched for in DFT. Beside those counts, a second search from 26 new starts, with another learned potential, offered DFT two further paths. The lowest product was also sought by a second search, from new starts.", "zero_point_terms": "They are harmonic, from the vibrations of 9 atoms at and around the reacting bonds, with all the others held. DFT's are from central differences of 0.03 Å, which soften the turning of an X–H, so that a free H₂'s or HF's reads up to about 200i cm⁻¹. "}, "known_errors": ["This sort of step hasn't been checked against measurements. Where 17 saddles from the same search were set against experiments, mostly for small molecules on silicon and metals, r²SCAN+rVV10's energy from the gas was off by 0.38 eV on average (70% of their mean size), and too low in 16. These checks, and any counts of repeated searches, are from calculations in our DFT code, another code. The quickest 26 of 28 steps that were searched afresh in both codes had the same sort of outcome, though in one a search found only a part of the path. Their r²SCAN+rVV10 barriers and other energies differed by a mean 0.018 eV (under 2%), and by at most 0.05 eV but for two reaction energies (0.13 and 0.28 eV), whose searches probably found different products. The other 2 weren't compared.", "In a random 44 steps with a whole barrier, a harder search from another seed moved that by a mean 0.04 eV (3%), and lowered no highest saddle by over 0.05 eV, but in two it found only a barrier 0.3 or 0.5 eV (5 or 48%) higher. Of eight with a partial or stray path, it lowered one by 1.05 eV (75% of those barriers' mean). Of 11 with no barrier, it gave a saddle in one. ", "Energies are electronic ones, extrapolated to no smearing, with no zero-point, thermal or entropy terms and no spin–orbit coupling. They hold for this slab and coverage, and the slab's size wasn't varied for this case."], "reacting_bonds": {"mechanism_searched": "The molecule's F goes to Zn. Its H goes to OH, which leaves as H₂O.", "site_and_mechanism": "over two bonded atoms", "bonds_to_form": ["Zn149–F177", "O164–H178"], "bonds_to_break": ["F177–H178"], "bonds_free_to_break_or_stay": ["O164–Zn149"]}, "outcome": "One saddle was found on the path. The step's largest rise is from the path's end to the products apart.", "values": [{"quantity": "barrier", "definition": "The energy of the saddle less that of the path's start.", "eV": {"r²SCAN+rVV10": 0.12, "HSE06-D3(BJ)": 0.2, "rev-vdW-DF2": 0.19, "RPBE": 0.29}, "agreement": "The slab's 3 methods with dispersion span 0.08 eV, or 67% of r²SCAN+rVV10's value.", "zero_point_term_to_add_eV": {"r²SCAN+rVV10": 0.0}}, {"quantity": "saddle's energy from the gas", "definition": "The energy of the saddle less that of the reactants apart. It's negative where the saddle lies below the gas's level.", "eV": {"r²SCAN+rVV10": -0.73, "HSE06-D3(BJ)": -0.6, "rev-vdW-DF2": -0.61, "RPBE": -0.26}, "agreement": "The slab's 3 methods with dispersion agree on the sign, and span 0.13 eV, or 18% of r²SCAN+rVV10's value. RPBE, without dispersion, has the same sign as r²SCAN+rVV10.", "zero_point_term_to_add_eV": {"r²SCAN+rVV10": 0.06}}, {"quantity": "reverse barrier", "definition": "The energy of the saddle less that of the path's end.", "eV": {"r²SCAN+rVV10": 0.35, "HSE06-D3(BJ)": 0.4, "rev-vdW-DF2": 0.35, "RPBE": 0.42}, "agreement": "The slab's 3 methods with dispersion span 0.05 eV, or 14% of r²SCAN+rVV10's value.", "zero_point_term_to_add_eV": {"r²SCAN+rVV10": -0.06}}, {"quantity": "largest rise", "definition": "Each method's own largest rise from one state to a later one, between the reactants and the products, among the states that it calculated. In r²SCAN+rVV10 it's from the path's end to the products apart.", "eV": {"r²SCAN+rVV10": 0.75, "HSE06-D3(BJ)": 0.7, "rev-vdW-DF2": 0.67, "RPBE": 0.29}, "agreement": "The slab's 3 methods with dispersion span 0.08 eV, or 11% of r²SCAN+rVV10's value.", "zero_point_term_to_add_eV": {"r²SCAN+rVV10": -0.12}}, {"quantity": "adsorption energy", "definition": "The energy of the path's start less that of the reactants apart. It's negative where the gas binds, before it reacts. Only places near the reacting sites were searched.", "eV": {"r²SCAN+rVV10": -0.85, "HSE06-D3(BJ)": -0.81, "rev-vdW-DF2": -0.8, "RPBE": -0.55}, "agreement": "The slab's 3 methods with dispersion agree on the sign, and span 0.05 eV, or 6% of r²SCAN+rVV10's value. RPBE, without dispersion, has the same sign as r²SCAN+rVV10.", "zero_point_term_to_add_eV": {"r²SCAN+rVV10": 0.06}}, {"quantity": "reaction energy", "definition": "The energy of the products apart less that of the reactants apart. It's negative where the step releases energy. The surface after was relaxed from this path's end, and may not be in its lowest form.", "eV": {"r²SCAN+rVV10": -0.34, "HSE06-D3(BJ)": -0.31, "rev-vdW-DF2": -0.29, "RPBE": -0.39}, "agreement": "The slab's 3 methods with dispersion agree on the sign, and span 0.05 eV, or 15% of r²SCAN+rVV10's value. RPBE, without dispersion, has the same sign as r²SCAN+rVV10.", "zero_point_term_to_add_eV": {"r²SCAN+rVV10": 0.01}}, {"quantity": "reaction energy before anything leaves", "definition": "The energy of the path's end less that of the reactants apart.", "eV": {"r²SCAN+rVV10": -1.09, "HSE06-D3(BJ)": -1.01, "rev-vdW-DF2": -0.96, "RPBE": -0.69}, "agreement": "The slab's 3 methods with dispersion agree on the sign, and span 0.13 eV, or 12% of r²SCAN+rVV10's value. RPBE, without dispersion, has the same sign as r²SCAN+rVV10.", "zero_point_term_to_add_eV": {"r²SCAN+rVV10": 0.12}}, {"quantity": "desorption energy of what leaves", "definition": "The energy of the products apart less that of the path's end. It includes the surface's relaxation afterwards, and no barrier to it was searched for.", "eV": {"r²SCAN+rVV10": 0.75, "HSE06-D3(BJ)": 0.7, "rev-vdW-DF2": 0.67, "RPBE": 0.29}, "agreement": "The slab's 3 methods with dispersion agree on the sign, and span 0.08 eV, or 11% of r²SCAN+rVV10's value. RPBE, without dispersion, has the same sign as r²SCAN+rVV10.", "zero_point_term_to_add_eV": {"r²SCAN+rVV10": -0.12}}], "rate_constants": {"about": "log₁₀ of rates in s⁻¹ over one saddle at one site, by harmonic transition-state theory. Each takes its method's energies, and r²SCAN+rVV10's quantum vibrations of the atoms that the zero-point terms cover, with those under 50 cm⁻¹ raised to that. The spread is that of the methods with dispersion. It isn't the whole error, since tunnelling, other paths, anharmonic motion and the other atoms' entropy are left out. None is given where a barrier is too low for the theory, or from a molecule that the method binds by under 3kT. They haven't been checked against measurements, and aren't rates of growth or etching.", "tables": [{"of": "From the path's start over the saddle. The molecule can desorb instead, so this doesn't rank gases by how readily they react. The products lie above this saddle, so the whole step can be far slower.", "rates": [{"celsius": 25, "log10_per_second": {"r²SCAN+rVV10": 10.4, "HSE06-D3(BJ)": 9.0, "rev-vdW-DF2": 9.2, "RPBE": 7.5}, "spread_in_decades": 1.4}, {"celsius": 250, "log10_per_second": {"r²SCAN+rVV10": 11.3, "HSE06-D3(BJ)": 10.5, "rev-vdW-DF2": 10.7, "RPBE": 9.7}, "spread_in_decades": 0.8}, {"celsius": 600, "log10_per_second": {"r²SCAN+rVV10": 11.8, "HSE06-D3(BJ)": 11.3, "rev-vdW-DF2": 11.4, "RPBE": 10.8}, "spread_in_decades": 0.5}]}, {"of": "Backwards from the path's end over the saddle. The molecule can desorb instead, so this doesn't rank gases by how readily they react.", "rates": [{"celsius": 25, "log10_per_second": {"r²SCAN+rVV10": 7.4, "HSE06-D3(BJ)": 6.6, "rev-vdW-DF2": 7.4, "RPBE": 6.2}, "spread_in_decades": 0.8}, {"celsius": 250, "log10_per_second": {"r²SCAN+rVV10": 9.5, "HSE06-D3(BJ)": 9.0, "rev-vdW-DF2": 9.5, "RPBE": 8.8}, "spread_in_decades": 0.5}, {"celsius": 600, "log10_per_second": {"r²SCAN+rVV10": 10.6, "HSE06-D3(BJ)": 10.3, "rev-vdW-DF2": 10.6, "RPBE": null}, "spread_in_decades": 0.3}]}]}, "notes": ["A separate search over sites and conformers found no product of this equation alone that lies more than 0.05 eV below this path's."], "states": {"about": "All of these are r²SCAN+rVV10's, unless a key names another method. An atom's number is its place in the cell, and a bonded neighbour is any atom within about 1.3 times the sum of the covalent radii, which at a saddle can be a mere contact. Energies count from the surface before the step, with any arriving gas far away. An imaginary wavenumber is from DFT's curvature along a direction that the optimiser's model gave, so its size is roughly a lower limit. Stiff vibrations are the harmonic ones above 1300 cm⁻¹, of the atoms around the reacting bonds alone. A slab's gap and edges are those of the whole thin slab at its k-points, surface states and underside included, so they aren't the material's own. Where a molecule has no bound empty level, its LUMO is a state of its box. The dipole is the whole cell's, and is positive where its positive end is on top. Bader's charges are from VASP's smooth valence density, in basins that critic2 found, and in tests lay up to 0.23 e from those of our DFT code (about 6% of Si's, and 10% of H's). ", "in_order": [{"state": "the surface before the step", "is": "a minimum", "lengths_Å": {"O164–Zn149": 1.93}, "stiff_vibrations_per_cm": [3123, 3815], "bonded_neighbours_Å": {"Zn149": "O164 1.93, O129 1.97, O121 1.98, O138 2.01", "O164": "H173 0.96, Zn149 1.93"}, "bader_charges_e": {"Zn149": 1.29, "O164": -1.28}, "gap_eV": {"r²SCAN+rVV10": 1.77, "HSE06-D3(BJ)": 3.11}, "band_edges_from_the_vacuum_eV": {"r²SCAN+rVV10": {"highest_filled": -5.85, "lowest_empty": -4.07}, "HSE06-D3(BJ)": {"highest_filled": -6.8, "lowest_empty": -3.69}}, "dipole_e_Å": -0.04}, {"state": "the arriving gas", "is": "a molecule of HF", "lengths_Å": {"F177–H178": 0.92}, "stiff_vibrations_per_cm": [4055], "bonded_neighbours_Å": {"F177": "H178 0.92", "H178": "F177 0.92"}, "bader_charges_e": {"F177": -0.77, "H178": 0.77}, "homo_lumo_gap_eV": {"r²SCAN+rVV10": 9.72, "HSE06-D3(BJ)": 10.73}}, {"state": "the path's start", "is": "a minimum", "energy_eV": -0.85, "lengths_Å": {"Zn149–F177": 3.56, "O164–H178": 1.29, "F177–H178": 1.07, "O164–Zn149": 1.96}, "stiff_vibrations_per_cm": [1430, 1741, 3106, 3728], "bonded_neighbours_Å": {"Zn149": "O164 1.96, O121 1.96, O129 1.97, O138 2.00", "O164": "H173 0.97, Zn149 1.96", "F177": "H178 1.07", "H178": "F177 1.07"}, "bader_charges_e": {"Zn149": 1.29, "O164": -1.31, "F177": -0.8, "H178": 0.72, "sum over the atoms from the gas": -0.08}, "gap_eV": {"r²SCAN+rVV10": 1.78, "HSE06-D3(BJ)": 3.11}, "dipole_e_Å": -0.39}, {"state": "the saddle", "is": "a saddle", "energy_eV": -0.73, "lengths_Å": {"Zn149–F177": 2.56, "O164–H178": 1.08, "F177–H178": 1.29, "O164–Zn149": 2.06}, "angles_deg": {"H178–F177–Zn149": 61, "O164–Zn149–F177": 59, "F177–H178–O164": 155, "Zn149–O164–H178": 84}, "stiff_vibrations_per_cm": [1454, 2007, 3154, 3674], "bonded_neighbours_Å": {"Zn149": "O121 1.95, O129 1.98, O138 1.99, O164 2.06", "O164": "H173 0.97, H178 1.08, Zn149 2.06", "F177": "none", "H178": "O164 1.08"}, "bader_charges_e": {"Zn149": 1.32, "O164": -1.35, "F177": -0.8, "H178": 0.69}, "gap_eV": {"r²SCAN+rVV10": 1.78, "HSE06-D3(BJ)": 3.11}, "dipole_e_Å": -0.21}, {"state": "the path's end", "is": "a minimum", "energy_eV": -1.09, "lengths_Å": {"Zn149–F177": 1.92, "O164–H178": 0.99, "F177–H178": 1.63, "O164–Zn149": 3.55}, "stiff_vibrations_per_cm": [1661, 3147, 3345, 3729], "bonded_neighbours_Å": {"Zn149": "F177 1.92, O129 1.95, O121 1.96, O138 2.00", "O164": "H173 0.97, H178 0.99", "F177": "Zn149 1.92", "H178": "O164 0.99"}, "bader_charges_e": {"Zn149": 1.32, "O164": -1.34, "F177": -0.78, "H178": 0.69}, "gap_eV": {"r²SCAN+rVV10": 1.78, "HSE06-D3(BJ)": 3.11}, "dipole_e_Å": -0.29}, {"state": "the surface after the step", "is": "a minimum", "lengths_Å": {"Zn149–F177": 1.92}, "stiff_vibrations_per_cm": [3126], "bonded_neighbours_Å": {"Zn149": "F177 1.92, O129 1.95, O121 1.97, O138 2.00", "F177": "Zn149 1.92"}, "bader_charges_e": {"Zn149": 1.32, "F177": -0.78}, "gap_eV": {"r²SCAN+rVV10": 1.78, "HSE06-D3(BJ)": 3.11}, "band_edges_from_the_vacuum_eV": {"r²SCAN+rVV10": {"highest_filled": -6.13, "lowest_empty": -4.36}, "HSE06-D3(BJ)": {"highest_filled": -7.08, "lowest_empty": -3.97}}, "dipole_e_Å": -0.25}, {"state": "the leaving gas", "is": "a molecule of H₂O", "lengths_Å": {"O164–H178": 0.96}, "stiff_vibrations_per_cm": [1635, 3784, 3887], "bonded_neighbours_Å": {"O164": "H178 0.96, H173 0.96", "H178": "O164 0.96"}, "bader_charges_e": {"O164": -1.24, "H178": 0.62}, "homo_lumo_gap_eV": {"r²SCAN+rVV10": 7.19, "HSE06-D3(BJ)": 7.96}}]}, "structures": {"about": "Positions in Å of the reacting groups and the atoms that hold them, with the vacuum along +z. The minima and saddles are r²SCAN+rVV10's. The slab is periodic in its plane, so two bonded atoms may be printed a cell apart.", "the path's start": "O121 3.22 7.15 16.82; O129 -0.01 7.15 16.75; O138 1.62 9.71 17.70; Zn149 1.59 7.71 17.76; O164 1.37 6.65 19.39; H173 0.49 6.73 19.78; F177 3.11 7.09 20.92; H178 2.28 6.89 20.28", "the saddle": "O121 3.22 7.14 16.83; O129 0.00 7.15 16.76; O138 1.61 9.71 17.70; Zn149 1.61 7.72 17.77; O164 1.13 6.57 19.41; H173 0.25 6.72 19.80; F177 2.96 7.88 19.94; H178 1.92 7.12 19.91", "the path's end": "O121 3.24 7.14 16.75; O129 0.05 7.15 16.85; O138 1.63 9.77 17.67; Zn149 1.67 7.77 17.74; O164 0.84 5.25 20.09; H173 -0.09 5.50 20.13; F177 2.20 7.36 19.54; H178 1.33 6.11 20.09"}, "run_times": ["search for the step's paths with the learned potential PET-MAD and D3(BJ) (178 atoms): 3,424 s on 16 vCPUs (Intel Xeon).", "starts for a second search with the learned potential PET-MAD and D3(BJ) (178 atoms): 350 s on 8 vCPUs (AMD EPYC).", "searches for saddles and their ends with a learned potential, and not DFT (178 atoms): 80 s on one shared H100.", "single points on a second search's paths with the learned potential PET-MAD and D3(BJ) (178 atoms): 238 s on 4 vCPUs (AMD EPYC).", "r²SCAN+rVV10 relaxation in VASP, with the learned potential PET-MAD choosing the steps, 7 runs (175 to 178 atoms): 1,123 to 3,580 s each on 32 vCPUs (AMD EPYC, Intel Xeon).", "r²SCAN+rVV10 single point in VASP, after a rough start in RPBE, 10 runs (175 to 178 atoms): 662 to 1,123 s each on 32 vCPUs (AMD EPYC, Intel Xeon).", "r²SCAN+rVV10 relaxation of a molecule in VASP, with the learned potential PET-MAD choosing the steps, 2 runs (2 to 3 atoms): 79 to 112 s each on 8 vCPUs (AMD EPYC).", "r²SCAN+rVV10 single point of a molecule in VASP, after a rough start in RPBE, 2 runs (2 to 3 atoms): 94 to 116 s each on 8 vCPUs (AMD EPYC).", "r²SCAN+rVV10 search for saddles and their ends in VASP, with the learned potential PET-MAD choosing the steps (178 atoms): 14,534 s on 32 vCPUs (AMD EPYC).", "search for the lowest product with the learned potential PET-MAD and D3(BJ) (178 atoms): 267 s on 16 vCPUs (Intel Xeon).", "first guesses at the step's saddles with the learned potential PET-MAD and D3(BJ) (178 atoms): 281 s on 16 vCPUs (Intel Xeon).", "relaxations with a learned potential, and not DFT (175 atoms): 22 s on one shared H100.", "checks of the proposed structures with the learned potential PET-MAD and D3(BJ) (178 atoms): 32 s on 8 vCPUs (Intel Xeon).", "relaxations with the learned potential PET-MAD and D3(BJ) (175 atoms): 41 s on 8 vCPUs (Intel Xeon).", "rev-vdW-DF2 single point of a molecule in VASP, after a rough start in RPBE, 2 runs (2 to 3 atoms): 34 to 42 s each on 8 vCPUs (AMD EPYC, Intel Xeon).", "RPBE single point of a molecule in VASP, after a rough start in RPBE, 2 runs (2 to 3 atoms): 17 to 20 s each on 8 vCPUs (AMD EPYC, Intel Xeon).", "HSE06-D3(BJ) single point of a molecule in VASP, after a rough start in RPBE, 2 runs (2 to 3 atoms): 30 s each on 8 vCPUs (AMD EPYC, Intel Xeon).", "rev-vdW-DF2 single point in VASP, after a rough start in RPBE, 5 runs (175 to 178 atoms): 922 to 1,122 s each on 16 vCPUs (Intel Xeon).", "RPBE single point in VASP, after a rough start in RPBE, 5 runs (175 to 178 atoms): 762 to 5,683 s each on 16 vCPUs (Intel Xeon).", "HSE06-D3(BJ) single point in VASP, after a rough start in RPBE, 5 runs (175 to 178 atoms): 2,045 to 2,755 s each on 32 vCPUs (AMD EPYC, Intel Xeon).", "r²SCAN+rVV10 force constants by finite differences in VASP, 5 runs (175 to 178 atoms): 9,906 to 18,740 s each on 32 vCPUs (AMD EPYC, Intel Xeon).", "r²SCAN+rVV10 force constants by finite differences in VASP, 2 runs (2 to 3 atoms): 263 to 372 s each on 8 vCPUs (AMD EPYC, Intel Xeon)."]}